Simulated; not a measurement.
{"formula": "Ge4SeS3", "space_group": "Pm", "property": "orbital make-up of the electronic states", "method": {"name": "r²SCAN+rVV10, with Löwdin's projections of the states", "program": "our DFT code", "known_error": "In our tests on 61 crystals, our DFT code and VASP agreed within 0.05 eV on a centre and 1 point on a share nine times in ten, but another choice of orbitals often changes a share by 10 to 60% of itself, and typically moves a centre by 0.1 eV, or by 0.3 for an early metal's d and 0.7 for a metal's p."}, "notes": ["Our DFT code projects the states on free atoms' orbitals, made orthogonal by Löwdin's method, and our own script averages over energy, so counts and shares are approximate.", "A shell's centre is the mean energy of the middle 80% of its filled states, over all its element's atoms, and its marks are the means around their 10% and 90% points. Its count includes its share of the bonds, so a formally empty shell has one too.", "Energies are from the valence-band top, and states are counted down to −17 eV. A shell may have gaps between its marks, so its centre is a mean and needn't be a level. Weight in a distant band can pull a mark far out, and the centre too.", "The shares of the highest filled and the lowest empty state are means over any states that are degenerate with them. Those within 0.3 eV can differ, since a flatter band nearby can outweigh that state.", "The rest of the states lies in shells that aren't named, such as most elements' outer s, or in no orbital, as between the atoms.", "These states are calculated without spin–orbit coupling, which would split Se 4p."], "caution": "The crystal's structure or ground state is in some doubt; see the notes after the results.", "structure": {"cell": {"a": 4.626, "b": 3.655, "c": 10.96, "beta": 90.07}, "sites": [["Ge", "1a", 0, 0, 0], ["Ge", "1a", 0.4955, 0, 0.3824], ["Ge", "1b", -0.0785, 0.5, 0.4843], ["Ge", "1b", 0.4126, 0.5, 0.8984], ["Se", "1a", 0.7201, 0, 0.8028], ["S", "1a", 0.2169, 0, 0.5641], ["S", "1b", 0.1998, 0.5, 0.3031], ["S", "1b", 0.6994, 0.5, 0.0768]], "relaxed_in": "r²SCAN+rVV10", "starting_structure": "a calculated one from the Open Quantum Materials Database"}, "values": {"filled_shells": {"Ge 4s": {"electrons_per_atom": 1.7, "centre_eV": -7.58, "lower_mark_eV": -12.7, "upper_mark_eV": -1.6}, "Ge 4p": {"electrons_per_atom": 2.1, "centre_eV": null, "lower_mark_eV": null, "upper_mark_eV": -1.5}, "Se 4p": {"electrons_per_atom": 4.3, "centre_eV": -3.26, "lower_mark_eV": -7.1, "upper_mark_eV": -1.4}, "S 3p": {"electrons_per_atom": 4.4, "centre_eV": -3.68, "lower_mark_eV": -7.5, "upper_mark_eV": -1.5}}, "shares_within_0.3_eV_of_the_valence_band_top_percent": {"S 3p": 29, "Ge 4s": 27, "Se 4p": 21, "Ge 4p": 20, "the rest": 4}, "shares_within_0.3_eV_of_the_conduction_band_bottom_percent": {"Ge 4p": 46, "Ge 4s": 20, "S 3p": 18, "Se 4p": 3, "the rest": 14}, "shares_of_the_highest_filled_state_percent": {"S 3p": 35, "Ge 4s": 34, "Se 4p": 17, "Ge 4p": 11, "the rest": 3}, "shares_of_the_lowest_empty_state_percent": {"Ge 4p": 41, "Ge 4s": 25, "S 3p": 18, "Se 4p": 2, "the rest": 14}}, "ground_state": {"method": "r²SCAN+rVV10", "program": "our DFT code", "energy_above_hull_meV_per_atom": 74, "magnetic_order": "none"}, "notes_on_the_results": {"notes": ["Part of Ge 4p lies far down, among the s bands, which pull its lower mark down to −13.2 eV, and can pull its centre too, which comes out at −4.82 eV, so neither is given as a value.", "The remaining notes are on the crystal's structure and ground state.", "The crystal's relaxation moved far from the starting structure.", "At its size, the gap in r²SCAN+rVV10 is typically 20 to 40% too narrow, by our tests, and can be under half the real one."]}, "run_times": {"this_property": ["Our DFT code, r²SCAN+rVV10 single point with density of states (8 atoms, 168 k-points, 900-point k-mesh for the density of states): 25 s on 16 vCPUs (AMD EPYC)."]}}